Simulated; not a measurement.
{"formula": "Ca2LaInO", "space_group": "P4/mmm", "property": "optical response and colour of a metal", "method": {"name": "r²SCAN", "program": "dft", "known_error": "In our tests on 21 metals, its reflectance near 633 nm missed the measured one by 4 percentage points in the median, but by 19 to 28 in copper, TiN and AuAl₂, and in an earlier test by 38 in VN."}, "notes": ["The spectrum is that of independent particles, without local fields or spin–orbit coupling. The free electrons' damping isn't calculated, but taken as 0.1 eV. The transitions between bands are smeared by 0.1 eV, and their lifetimes, which would smooth peaks and dips, are left out.", "A reflectance is a flat surface's at normal incidence, and the colour is that of its mirror reflection in daylight. They and ε are means over polarisations. The film is free-standing and has that mean ε, and the sunlight is AM1.5G. The sphere is far smaller than the wavelength, and a value for a range is a mean over photon energy.", "r²SCAN misplaces the f levels of La, so the transitions from or to them are unreliable."], "caution": "Some of these results are doubtful; see the notes after them.", "values": {"unscreened_plasma_energy_of_free_electrons_eV": null, "polarisation_of_plasmon_and_onset": "none, as they are those of the mean ε", "lowest_plasmon_eV": null, "interband_onset_eV": null, "reflectance_percent": {"450 nm": 44, "550 nm": 44, "633 nm": 45, "650 nm": 45}, "permittivity_at_633_nm": {"ε1": 4.2, "ε2": 15}, "interband_ε2": {"0.5 eV": 22, "0.75 eV": 17, "1 eV": 15, "1.25 eV": 14, "1.5 eV": 17, "2 eV": 15, "3 eV": 8.7, "5 eV": 6.4}, "colour_CIELAB": {"L*": 73, "a*": -1, "b*": 0, "C*": 1}, "sunlight_absorbed_by_an_opaque_piece_percent": 55, "daylight_through_a_10_nm_film_percent": 32, "width_of_hyperbolic_range_eV": 0.0, "absorption_of_a_small_sphere_in_water_um2_per_um3": {"400 to 700 nm": 20, "700 to 1350 nm": 5.5}, "mean_interband_ε2_from_800_to_2500_nm": 16}, "structure": {"cell": {"a": 4.887, "c": 5.078}, "sites": [["Ca", "2e", 0, 0.5, 0.5], ["La", "1a", 0, 0, 0], ["In", "1c", 0.5, 0.5, 0], ["O", "1b", 0, 0, 0.5]], "relaxed_in": "r²SCAN", "starting_structure": "a calculated one from the Alexandria database"}, "ground_state": {"method": "r²SCAN", "program": "dft", "energy_above_hull_meV_per_atom": 23, "magnetic_order": "none"}, "notes_on_the_results": {"notes": ["In this method it is a semimetal, whose few free carriers depend on how the Fermi level is smeared. Their plasma energy comes out about 1.0 eV (1.1 across c and 0.6 along c), which is too rough to count as a value, and the plasmon gets none either.", "Up to 8 eV, the mean ε₂ of the transitions between bands has a local peak of 6.8 at 5.3 eV. It is already over 1 at 0.3 eV, the lowest energy that is looked at, so no onset is given.", "At 633 nm, depending on the polarisation, it reflects 46% across c and 41% along c, a contrast of 5 points.", "Between 0.5 and 5 eV, a small sphere of it in water absorbs with its most prominent peak at 3.80 eV, where its cross-section for each volume is 64 μm² per μm³ and ε is −1.6 + 4.8i for the polarisation that absorbs most. The sphere's plasmon needs ε₁ near −3.5 and a small ε₂.", "From 7.46 eV to 8 eV, the highest that is looked at, ε₁ is negative for one polarisation and positive for another, and that is the widest of several such stretches. But to count as hyperbolic it has to be larger in size than ε₂ in both, and no such range is 0.05 eV wide. Within that stretch it comes nearest at 7.76 eV, where ε is −1.1 + 1.1i across c and 1.1 + 2.5i along c.", "The remaining notes are on the crystal's structure and ground state.", "The ground state's bands, in r²SCAN, touch or overlap only slightly, and that functional can close a real gap."]}, "run_times": {"this_property": ["r²SCAN single point with independent-particle optics (5 atoms, 490 k-points, 245-point k-mesh for the optics, 83 bands, k·p interpolation between the k-points): 38 s on 4 vCPUs (AMD EPYC)."]}}